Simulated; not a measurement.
{"formula": "Na4CrIr3S8", "space_group": "R-3m", "property": "magnetocrystalline anisotropy and orbital moments", "method": {"name": "r²SCAN with spin–orbit coupling, in the projected form, by second variation", "program": "dft", "known_error": "On insulators with first-row d³ or high-spin d⁵ ions in our tests, it missed the measured anisotropy by up to 0.35 meV per magnetic atom. On eight of those in the DFT code, second variation missed by up to 0.13 meV, which was half of that crystal's measured value, and gave the wrong sign for one with a tiny anisotropy. r²SCAN has no unique form for spins that can tilt. On 60 random magnets with small cells, in the DFT code but with older PAW data and coarser k-meshes, the spin–orbit part in its multicollinear form, which we trust less, differed from the projected form's by a median of 21%, and had the other sign for 6. In the projected form, second variation came within 10% of self-consistent runs for 56 of the 58 of those that had both."}, "notes": ["These values belong to the calculated collinear order, which may well not be the real one, and another order would have others.", "With so heavy an element, second variation can be a third off a self-consistent result.", "The anisotropy is for 0 K, and includes the dipolar energy. We haven't tested the orbital moments against measurements.", "An element's sites are numbered as they come in the structure.", "The remaining notes are on the crystal's structure and ground state.", "A non-collinear magnetic order, of which none was calculated, may be lower.", "r²SCAN can choose the wrong magnetic order, or give one to a crystal that really has none."], "caution": "The crystal's structure or ground state is in some doubt; see the notes after the results.", "structure": {"cell": {"a": 7.235, "c": 18.867}, "sites": [["Na", "3a", 0, 0, 0], ["Na", "9e", 0.5, 0, 0], ["Cr", "3b", 0, 0, 0.5], ["Ir", "9d", 0.5, 0, 0.5], ["S", "6c", 0, 0, 0.2287], ["S", "18h", 0.1647, 0.8353, 0.1018]], "relaxed_in": "r²SCAN", "starting_structure": "a calculated one from the Alexandria database"}, "values": {"anisotropy_constant_MJ_per_m3": 0.023, "anisotropy_energy_meV_per_magnetic_atom": 0.04, "easy_axis": "[−0.42 −0.85 1]", "hard_axis": "[0.50 1 0.09]", "direction_is_clear_of_the_known_error": false, "orbital_moments_μB": {"spins along [−0.42 −0.85 1]": {"Cr": -0.022, "Ir": 0.016}, "spins along a": {"Cr": -0.014, "Ir": -0.005}}}, "ground_state": {"method": "r²SCAN", "program": "dft", "energy_above_hull_meV_per_atom": 28, "magnetic_order": "antiferromagnetic"}, "notes_on_the_results": {"notes": ["In the calculated order, spins are opposed in 2/3 of the Cr–Cr pairs at 7.23 Å and in 2/3 at 7.55 Å. The real crystal's pattern can be another.", "Spin–orbit coupling is added to the collinear state by second variation. In r²SCAN the spin moments within atomic spheres are Cr ±2.79, S2 ±0.03 μB. Without spin–orbit coupling, and on a rough k-mesh, the gap is about 1.3 eV.", "The easiest direction comes out as [−0.42 −0.85 1]. Spins along a cost 0.040 meV per magnetic atom more, and along [0.50 1 0.09], the hardest, 0.074. The barrier between the first two is K = 0.0226 MJ/m³, to within about 0.0001 from the k-points and their smearing. K is less than semilocal functionals usually miss by in an insulator, so which direction is easier isn't settled. The order has less symmetry than the crystal, and this is for the domain whose spins are reversed by the shortest step along [110] and kept by that along a.", "In meV per magnetic atom, the energy along a less that along [−0.42 −0.85 1] is made of +0.042 from spin–orbit coupling in second variation and −0.001 from the dipolar fields between the atoms (without a sample's shape). Half the change in each element's spin–orbit energy is Na +0.000, Cr +0.031, Ir −0.009, S −0.001. That splits what two elements cause together equally between them, and would add up to the first part if second order were exact. Here the shares add up to +0.021, which is far from it, so they are at best a rough guide to which element causes the anisotropy.", "Orbital moments are means over a site's atoms, projected on orthogonalised (Löwdin) atomic orbitals, in second variation, and positive where parallel to the atom's spin.", "The dipolar part is summed over the spin density of the run without spin–orbit coupling. It leaves out each atom's field on itself, taking an atom to be all the points that lie nearest to it. With touching spheres as the atoms, it would be +0.001 meV per magnetic atom, in place of −0.001.", "In its projected form, r²SCAN sees the spin density only along the direction that is being tested, so a tilt of the spins away from that direction has no exchange field.", "The finest k-mesh has 144 points, with a smearing of 0.05 eV. The directions are compared by their free energies at that smearing. The PAW data and the cutoff, of 627 eV, are the defaults of the DFT code.", "The remaining notes are on the crystal's structure and ground state.", "Without a U, the gap in r²SCAN of a compound with moments on an open d shell can be several times too narrow."]}, "run_times": {"this_property": ["r²SCAN single point (32 atoms, 18 k-points, spin-polarised): 30 s on 8 vCPUs (Intel Xeon).", "NumPy and SciPy, dipolar sum over the spin density: 49 s on 8 vCPUs (Intel Xeon).", "r²SCAN single point with force-theorem magnetic anisotropy, continued from the converged state, 2 runs (32 atoms, 18 k-points, spin-polarised): 1.7 min and 5.1 min (144-point k-mesh for the non-self-consistent bands) on 8 vCPUs (Intel Xeon).", "Together these used 65 vCPU-minutes."]}}